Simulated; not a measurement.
{"formula": "TmZn2", "space_group": "Imma", "property": "shifts of the vibrations at Γ with pressure", "method": {"name": "harmonic modes at Γ, from force constants by perturbation theory in r²SCAN, in cells with 2% less and more volume, with the shape and atoms relaxed", "program": "Our DFT code, with our own scripts for the modes and their slopes", "known_error": "In our only test on a metal, Sb, the slope was nearly twice the measured one, while in 14 insulators without moments, half of 62 measured slopes, all under 10 cm⁻¹ per GPa, were met within 0.4."}, "notes": ["A Grüneisen parameter is −d ln ν/d ln V, and a slope is that times the frequency over the bulk modulus, both at zero pressure and 0 K.", "In our tests, two codes' Grüneisen parameters differed by up to 0.15 for lines above 170 cm⁻¹, and mostly by up to 0.4 for those from 90 to 150, and none under 90 was compared. For a line near 90 cm⁻¹ that pressure softens fast, they were −5.9 and −4.4.", "In our tests on 20 non-magnetic metals in r²SCAN, 1.5 times the k-points along each axis changed the highest line's Grüneisen parameter by 3% or less in 18, and by 10 and 14% in the other two.", "The k-points can move a metal's low modes far: in our tests a denser mesh raised one by half in one metal, and made a large imaginary one real in another.", "Our tests of these vibrations against measurement had no crystal with a partly filled 4f shell in the core.", "The remaining notes are on the crystal's structure and ground state.", "Tm is calculated as trivalent, with its 4f electrons held in the core, so their moment and levels are left out. Its PAW file is pslibrary's, regenerated with an added f projector that was set by agreement with VASP."], "caution": "Some of these results are doubtful; see the notes after them.", "values": {"highest_mode_slope_cm-1_per_GPa": 4.2, "highest_mode_gruneisen_parameter": 1.59, "least_gruneisen_parameter_of_modes_from_50_cm-1": 0.7, "modes": [{"frequency_cm-1": 50, "symmetry": "Ag", "allowed_in": "Raman", "gruneisen_parameter": 2.9, "slope_cm-1_per_GPa": 1.9, "kinetic_energy_and_motion": "Tm 66%, Zn 34%"}, {"frequency_cm-1": 83, "symmetry": "B2g", "allowed_in": "Raman", "gruneisen_parameter": 2.0, "slope_cm-1_per_GPa": 2.1, "kinetic_energy_and_motion": "Tm 99%"}, {"frequency_cm-1": 86, "symmetry": "B1u", "allowed_in": "infrared", "gruneisen_parameter": 3.6, "slope_cm-1_per_GPa": 3.9, "kinetic_energy_and_motion": "Zn 92%"}, {"frequency_cm-1": 103, "symmetry": "B3g", "allowed_in": "Raman", "gruneisen_parameter": 1.2, "slope_cm-1_per_GPa": 1.6, "kinetic_energy_and_motion": "Tm 90%"}, {"frequency_cm-1": 114, "symmetry": "B1g", "allowed_in": "Raman", "gruneisen_parameter": 1.3, "slope_cm-1_per_GPa": 1.8, "kinetic_energy_and_motion": "Zn 100%"}, {"frequency_cm-1": 122, "symmetry": "B3g", "allowed_in": "Raman", "gruneisen_parameter": 0.7, "slope_cm-1_per_GPa": 1.1, "kinetic_energy_and_motion": "Zn 99%"}, {"frequency_cm-1": 126, "symmetry": "B2u", "allowed_in": "infrared", "gruneisen_parameter": 1.5, "slope_cm-1_per_GPa": 2.4, "kinetic_energy_and_motion": "Zn 60%, Tm 40%"}, {"frequency_cm-1": 131, "symmetry": "B3u", "allowed_in": "infrared", "gruneisen_parameter": 1.7, "slope_cm-1_per_GPa": 2.9, "kinetic_energy_and_motion": "Zn 56%, Tm 44%"}, {"frequency_cm-1": 133, "symmetry": "B1u", "allowed_in": "infrared", "gruneisen_parameter": 2.1, "slope_cm-1_per_GPa": 3.5, "kinetic_energy_and_motion": "Zn 64%, Tm 36%"}, {"frequency_cm-1": 134, "symmetry": "Ag", "allowed_in": "Raman", "gruneisen_parameter": 2.8, "slope_cm-1_per_GPa": 4.7, "kinetic_energy_and_motion": "Zn 66%, Tm 34%"}, {"frequency_cm-1": 164, "symmetry": "B2u", "allowed_in": "infrared", "gruneisen_parameter": 1.4, "slope_cm-1_per_GPa": 2.9, "kinetic_energy_and_motion": "Zn 97%"}, {"frequency_cm-1": 183, "symmetry": "B3g", "allowed_in": "Raman", "gruneisen_parameter": 1.62, "slope_cm-1_per_GPa": 3.8, "kinetic_energy_and_motion": "Zn 91%"}, {"frequency_cm-1": 204, "symmetry": "Ag", "allowed_in": "Raman", "gruneisen_parameter": 1.58, "slope_cm-1_per_GPa": 4.1, "kinetic_energy_and_motion": "Zn 100%"}, {"frequency_cm-1": 211, "symmetry": "B2g", "allowed_in": "Raman", "gruneisen_parameter": 1.58, "slope_cm-1_per_GPa": 4.2, "kinetic_energy_and_motion": "Zn 99%"}, {"frequency_cm-1": 212, "symmetry": "Au", "allowed_in": "neither Raman nor infrared", "gruneisen_parameter": 1.59, "slope_cm-1_per_GPa": 4.2, "kinetic_energy_and_motion": "Zn 100%"}], "bulk_modulus_GPa": 79, "percent_change_of_axes_for_1_percent_of_volume": {"a": 0.29, "b": 0.38, "c": 0.33}}, "structure": {"cell": {"a": 4.375, "b": 6.907, "c": 7.481}, "sites": [["Tm", "4e", 0, 0.25, 0.0269], ["Zn", "8h", 0, 0.0403, 0.666]], "relaxed_in": "r²SCAN", "starting_structure": "a measured one from the Crystallography Open Database"}, "ground_state": {"method": "r²SCAN", "program": "our DFT code", "energy_above_hull_meV_per_atom": 0, "magnetic_order_without_4f_moments": "none"}, "notes_on_the_results": {"notes": ["If it's really a metal, free electrons largely hide the infrared lines.", "A separate calculation of its harmonic spectrum, by frozen waves, found no imaginary mode at its own wavevectors.", "The remaining notes are on the crystal's structure and ground state.", "Learned potentials relaxed some other structures of this formula and put them higher, and DFT didn't calculate them, so one may still be lower."]}, "run_times": {"this_property": ["Our DFT code, r²SCAN relaxation in a fixed cell, 6 runs (6 atoms, 768 k-points): from 11 s (4 steps) to 21 s (3 steps) on 16 vCPUs, summing to 98 s.", "Our DFT code, r²SCAN DFPT Γ-point phonons with their ground state, 3 runs (6 atoms, 768 k-points): 2.7 to 4.5 min each on 16 vCPUs, summing to 10 min.", "Together these used 3.1 vCPU-hours."]}}